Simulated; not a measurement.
{"formula": "Sr3Ag3Al", "space_group": "C2/m", "property": "electric field gradients and quadrupole couplings", "method": {"name": "r²SCAN", "program": "dft", "known_error": "In our tests on 74 crystals, 83 quadrupole couplings of various elements lay typically 10% from the measured ones, and within 25% four times in five, though small ones can be far off."}, "notes": ["The gradients are for atoms at rest. Vzz is the tensor's principal value of largest size. A coupling is the size of eQVzz/h, for the isotope's tabulated quadrupole moment Q (Stone, IAEA, INDC(NDS)-0833, 2021). A site's number counts its element's sites in the structure's order."], "caution": "Some of these results are doubtful; see the notes after them.", "structure": {"cell": {"a": 11.874, "b": 4.635, "c": 15.805, "beta": 110.39}, "sites": [["Sr", "4i", 0.0268, 0, 0.3865], ["Sr", "4i", 0.1033, 0, 0.9209], ["Sr", "4i", 0.2488, 0, 0.237], ["Ag", "4i", 0.3586, 0, 0.4588], ["Ag", "4i", 0.396, 0, 0.9197], ["Ag", "4i", 0.4462, 0, 0.7554], ["Al", "4i", 0.2535, 0, 0.5884]], "relaxed_in": "r²SCAN", "starting_structure": "a calculated one from the Alexandria database"}, "values": {"sites": {"Sr1": {"Vzz_1e21_V_per_m2": 2.81, "asymmetry": 0.4, "isotope": "87Sr", "quadrupole_coupling_size_MHz": 20.7, "highest_NQR_line_MHz": 3.4}, "Sr2": {"Vzz_1e21_V_per_m2": 1.46, "asymmetry": 0.7, "isotope": "87Sr", "quadrupole_coupling_size_MHz": 10.8, "highest_NQR_line_MHz": 1.73}, "Sr3": {"Vzz_1e21_V_per_m2": 1.96, "asymmetry": 0.86, "isotope": "87Sr", "quadrupole_coupling_size_MHz": 14.5, "highest_NQR_line_MHz": 2.26}, "Ag1": {"Vzz_1e21_V_per_m2": -7.02, "asymmetry": 0.82}, "Ag2": {"Vzz_1e21_V_per_m2": 5.29, "asymmetry": 0.82}, "Ag3": {"Vzz_1e21_V_per_m2": -9.03, "asymmetry": 0.62}, "Al": {"Vzz_1e21_V_per_m2": 1.61, "asymmetry": 0.29, "Vzz_axis": "along c", "isotope": "27Al", "quadrupole_coupling_size_MHz": 5.71, "highest_NQR_line_MHz": 1.69}}}, "ground_state": {"method": "r²SCAN", "program": "dft", "energy_above_hull_meV_per_atom": 24, "magnetic_order": "none"}, "notes_on_the_results": {"notes": ["By Löwdin's projections, Al's p orbital along the axis of Vzz holds 0.76 electrons, and the two across it 0.88 each on average. These counts move charge from anions to cations, so they compare only between sites with like neighbours, and to about 0.03 electron. In our tests an imbalance of under 0.2 electron followed the gradient poorly.", "At Sr1, Sr2, Sr3, Ag1, Ag2 and Ag3, a coarser mesh of k-points may change the gradient by up to a quarter, or by 0.04 × 10²¹ V/m² where it is small.", "Where the asymmetry is near 1, Vzz's sign and axis say little."]}, "run_times": {"this_property": ["r²SCAN single point with electric field gradients, 2 runs (14 atoms): 14 s (288 k-points) and 39 s (540 k-points) on 16 vCPUs (AMD EPYC).", "r²SCAN single point (14 atoms, 288 k-points): 27 s on 16 vCPUs (AMD EPYC).", "Together these used 21 vCPU-minutes."]}}